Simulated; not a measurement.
{"formula": "LaCoGe3", "space_group": "I4mm", "property": "surface energy and work function", "of": {"face": "(0 0 1)", "terminations": ["2 Ge, with Co at 0.91 Å beneath it as cut", "Ge, with La at 0.66 Å beneath it as cut"]}, "method": {"name": "r²SCAN on a slab", "program": "dft", "known_error": "In our r²SCAN tests, work functions were 0.2 eV too low on average and up to 0.7 (37 faces of 16 crystals), and five elements' mean surface energies within 21% of measurement; compounds' are untested."}, "notes": ["The slab has no spin, so any moment that Co would take up at the face is left out.", "The surface stress is rough: in our test on one face of a metal, it went from 0.8 to 1.9 N/m with the mesh and the thickness.", "The cut breaks 21.2 Ge–Ge (2.77 Å), 21.2 La–Ge (3.22 Å) and 5.3 La–Co (3.29 Å) bonds per nm², for the two new faces together.", "The slab's two sides differ, so its energy and stress are their means, and any pair of numbers is in the order of the terminations.", "The slab is bare and stoichiometric. A learned potential (PET-OMat) chose its cut and starting positions, from which r²SCAN relaxed it, with its middle held. A reconstruction may have been missed, and no other thickness was tried."], "values": {"mean_surface_energy_J_per_m2": 1.44, "work_function_eV": [4.11, 4.47], "mean_tensile_surface_stress_averaged_over_directions_N_per_m": 0.7, "outer_atoms_move_out_from_slab_middle_A": [{"Ge": -0.18}, {"Ge": 0.01}]}, "structure": {"cell": {"a": 4.342, "c": 9.855}, "sites": [["La", "2a", 0, 0, 0], ["Co", "2a", 0, 0, 0.3341], ["Ge", "2a", 0, 0, 0.5667], ["Ge", "4b", 0, 0.5, 0.2415]], "relaxed_in": "r²SCAN", "starting_structure": "a measured one from the Crystallography Open Database", "slab": {"atoms": 15, "thickness_A": 14.8, "surface_cell": {"a": 4.34, "b": 4.34, "gamma": 90.0}}}, "ground_state": {"method": "r²SCAN", "program": "dft", "energy_above_hull_meV_per_atom": 0, "magnetic_order": "none"}, "notes_on_the_results": {"notes": ["Another cut of this face gives 1.42 J/m², as the mean of its two sides."]}, "run_times": {"this_property": ["The learned potential PET-OMat, first guess at the structure, which DFT may not use (5 atoms): 10 s on 4 vCPUs (AMD EPYC).", "The learned potential PET-OMat, screening and relaxations of candidate slabs, 3 runs (at most 112 atoms): from 31 s (1 face) to 2.6 min (12 faces) on 16 vCPUs (AMD EPYC), summing to 3.8 min.", "r²SCAN relaxation in a fixed cell, 5 runs (cell with vacuum): from 15 s (15 atoms, 81 k-points, 5 steps) to 1.8 min (20 atoms, 81 k-points, 6 steps) on 16 vCPUs (AMD EPYC), summing to 5.3 min.", "r²SCAN single point, 4 runs: from 68 s (30 atoms, 78 k-points, cell with vacuum) to 2.7 min (40 atoms, 70 k-points, cell with vacuum) on 16 vCPUs (AMD EPYC), summing to 7.0 min.", "r²SCAN single point, 5 runs: from 55 s (15 atoms, 169 k-points, cell with vacuum) to 1.8 min (5 atoms, 2,873 k-points) on 4 vCPUs (AMD EPYC), summing to 6.4 min.", "Together these used 4.7 vCPU-hours.", "These runs were for 5 cuts of its faces together."]}}